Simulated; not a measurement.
{"subject": "A step of wet etching: the In–N bond of In(OH)₂(H₂O)–NHIn(OH)₂(H₂O), attacked in water by H₃O⁺ (hydrolysis), with 3 further water molecules", "context": "The cluster is a free molecule that stands for one site of InN, with no lattice to hold it. A metal starts with at most four neighbours here, fewer than it has in many solids, and so may react far more easily than its film. Its levels include its uptake of water, which is taken to be fast, so they aren't like for like with a nonmetal's. It can take up only the case's own few waters, which it shares with any second metal, so it may still have too few. The etchant is met in acid baths. Clusters and etchants are crossed systematically, so this needn't be a workable etch, and one step's rate isn't a film's etch rate.", "cluster_smiles": "[OH][In]([OH])(<-[OH2])[NH:2][In:1]([OH])([OH])<-[OH2]", "etchant_smiles": "[OH3+:3]", "numbered_atoms": "1 is the centre, 2 leaves it, and 3 or an atom like it attacks. Protons on N, O, S and halogens are free to move, so the names are of the starting forms.", "total_charge": 1, "method": {"search": "A learned potential (OrbMol-v2), with a correction for the solvent that we fitted to DFT, searched at random for the complexes, intermediates and saddles, with protons passing directly or by way of the other molecules. It kept only paths on which the named etchant breaks the named bond, though a water may bind the centre too, and which leave the cluster's other bonds whole. So an attack by another of the molecules, on another bond or on a capping group may be faster. It also left out structures with a further bridge to a metal, which can be much lower. Most of that search ran on a quicker network that we taught to copy the potential, which then refined the lowest. A second search tried more of the waters on each metal, and other ways of sharing them and their protons, at the minima and saddles of the likelier paths, and a third did so again at those that then seemed to decide the barrier. DFT converged those that seemed clearly lower, and ωB97M-V chose among them. B3LYP-D4 binds each of a metal's ligands about 10 kJ/mol more weakly than ωB97M-V. That, and its liking for H₃O⁺, were then allowed for in choosing those forms, the paths and the side wells. All structures are closed shells, so no path by way of radicals, or of the solid's own electrons and holes, was searched.", "structures_and_vibrations": "B3LYP-D4 in PySCF, in a C-PCM continuum of water with SMD's radii (but at least 2 Å for metals), then converged the lowest candidates, followed each saddle downhill to both its ends by relaxations in short steps, and gave the vibrations, by differences of its forces. Its basis is def2-SVP on H to F, and def2-TZVP on heavier atoms without the main groups' f functions, with diffuse functions on N, chalcogens and halogens. Every structure, vibration and energy here is from DFT or beyond. ", "energies": "Final energies are single points by PySCF, in the def2-TZVPD basis with density fitting, in SMD's continuum of water at 25 °C, with SMD18's radii for Br and I and at least 2 Å for each metal. Elements past Kr have def2's scalar-relativistic core potentials, and there is no other relativity, no spin–orbit coupling and no counterpoise correction. The second continuum is C-PCM, with 1.2 times the van der Waals radii (1.32 Å for H, and at least 2.4 Å for metals) and no surface tensions. The values in a vacuum are on the same structures. There most ions with two or more negative charges don't bind their last electrons, which only the basis holds in. CCSD(T) is a composite estimate of its basis limit in a vacuum, with ωB97M-V's solvation energy added: Hartree–Fock in quadruple zeta, MP2's correlation extrapolated from triple and quadruple zeta (both by PySCF), and Psi4's DLPNO-CCSD(T) less its local MP2 in triple zeta, with its normal cut-offs, but for a tight one on pairs and looser ones on triples. The bases are jun-cc-pV(n+d)Z for H, B to F and Al to Cl, cc-pwCVnZ for the d block, and aug-cc-pwCVnZ less its highest diffuse shell for the heavier p block, with core potentials from Cu on. The d block's outer cores and the heavier p block's d shells are correlated, and other cores are frozen. On 14 small reactions of ours, the local approximation was 0.014 eV (0.6% of their mean size) from canonical CCSD(T) on average, and at most 0.04 eV (3%), and bound every complex a little too weakly.", "charges_and_bond_orders": "Charges, Wiberg's bond orders (both in intrinsic atomic orbitals) and frontier levels are ωB97M-V's in SMD. Atoms are numbered by their lines in that point's own structure, and angles are in degrees.", "free_energies": "A free energy adds to each method's energy the zero-point and thermal terms of a rigid rotor and harmonic oscillator, with Grimme's free-rotor entropy for soft modes, at 1 mol/L. Each state is the lowest arrangement that was found for it, with no symmetry number or entropy of conformers, so values are for one bond. Changes of conformer and of hydrogen bonds, the moves of protons away from an intermediate's centre or within the reactants' and products' complexes, and a metal's uptake of water are all taken to be fast.", "barriers_and_rates": "The barrier is the largest rise in free energy along the path, from the separate reactants, their complex, or any intermediate that is reached before that rise's top. B3LYP-D4, with estimated thermal terms, judges which minima off the path are so reached. But where such a minimum seemed deep enough to raise the barrier, and its way in lay within about 30 kJ/mol of that top, ωB97M-V at 25 °C settles it for all methods. Every method's barrier is along the path that is lowest by ωB97M-V, which needn't be its own lowest. Rates are Eyring's, with no tunnelling or recrossing. The continuum is that of pure water at 25 °C at every temperature, which is a rough stand-in for a hot or concentrated bath, and its own entropy is counted in the energy. Bringing molecules together costs a gas's entropy here, so a barrier from the separate reactants probably grows too fast with temperature, by roughly 15 kJ/mol in 100 K, and these rates give no reliable activation energy."}, "known_errors": "These calculations missed their check against measurements, in every method. On 31 measured rates of molecules in water, ωB97M-V's barriers are 13 kJ/mol (17%) off on average, which is over a hundredfold in rate. It orders 49 of 53 clearly different pairs of molecules' rates rightly, but its differences are about as far off as the measured ones are large. Against 19 etch rates of Si, Ge and their compounds, each taken as one site's barrier, it's 27 kJ/mol (30%) off, and orders only 16 of 21 clear pairs rightly, so it doesn't predict selectivities. Its 22 activation energies are 30 kJ/mol (51%) too low on average. No molecule tested an oxidation, fluoride's attack on Si, or any bond of Si or Ge but Si–O, and nothing tested HfO₂, ZrO₂, a low-k film or any III–V compound but AlN. For metals, ωB97M-V's barriers are 15 kJ/mol (29%) too low on average for eight exchanges on dissolved Al and Ga. Against nine etch rates of metals' oxides they are 44 (54%) too low, and order only 8 of 14 clear pairs rightly. Water's own path also runs in such a bath, so a barrier above water's doesn't mean that this etchant slows the step. In our own tests, three new searches in place of the one, with an earlier and less thorough way of following them up, moved 102 barriers by 4 kJ/mol (6%) on average, 13 of them by over 10, and by at most 26. Converging and vibrating the structures again in a triple-zeta basis on every atom moved 21 smaller cases' barriers by 1.2 kJ/mol (1.4%) on average, and by at most 4. The forces leave out the grid's response. Adding it, on a finer grid, moved 34 structures' free energies by 0.3 kJ/mol on average (0.4% of a typical barrier), and by at most 3.", "separate_reactants": {"about": "The zero of every level is the cluster alone at 1 mol/L, and the etchant together with its waters at 1 mol/L, each in the continuum. The cluster's form has NH₂(In)(In) and OH(In) in place of the named form's NH(In)(In) and OH₂(In), since none was found that is clearly lower by ωB97M-V. Its metal has taken up no more water there, so the other levels include any that it then binds.", "cluster": {"centre": "In6", "centre's_charge": 1.61, "centre's_neighbours": [{"atoms": "In6–N5", "group": "NH₂(In), which leaves", "length_ang": 2.187, "bond_order": 0.46, "charge": -1.01, "hydrogen_bonds_accepted": 0}, {"atoms": "In6–O7", "group": "OH", "length_ang": 2.103, "bond_order": 0.48, "charge": -0.92, "hydrogen_bonds_accepted": 1, "angle_from_the_leaving_atom": 97}, {"atoms": "In6–O8", "group": "OH", "length_ang": 2.077, "bond_order": 0.54, "charge": -0.97, "hydrogen_bonds_accepted": 1, "angle_from_the_leaving_atom": 99}, {"atoms": "In6–O9", "group": "OH", "length_ang": 2.053, "bond_order": 0.62, "charge": -0.98, "hydrogen_bonds_accepted": 0, "angle_from_the_leaving_atom": 119}], "highest_filled_eV": -10.499, "lowest_empty_eV": -0.056}, "etchant_with_its_waters": {"molecules": "H₃O⁺ + 3 H₂O", "highest_filled_eV": -12.24, "imaginary_modes_counted_as_real_per_cm": ["30i"]}}, "mechanism": "hydrolysis, in which the metal's uptake of water isn't counted as a step of its own", "lowest_path_found": [{"point": "the reactants' complex", "molecules": "In₂H₁₆NO₉⁺ + H₂O", "free_energy_at_25_C_kJ_per_mol": {"ωB97M-V": -86.0, "PBE0-D3(BJ)": -71.2, "r²SCAN-D4": -91.0, "LC-ωPBE-D3(BJ)": -77.3, "ωB97M-V in C-PCM": -109.1}, "energy_without_thermal_terms_by_ωB97M-V_kJ_per_mol": -157.6, "centre": "In6", "centre's_charge": 1.59, "centre's_neighbours": [{"atoms": "In6–N5", "group": "NH₂(In), which leaves", "length_ang": 2.153, "bond_order": 0.5, "charge": -1.01, "hydrogen_bonds_accepted": 0}, {"atoms": "In6–O7", "group": "OH", "length_ang": 2.098, "bond_order": 0.48, "charge": -0.93, "hydrogen_bonds_accepted": 1, "angle_from_the_leaving_atom": 113}, {"atoms": "In6–O8", "group": "OH", "length_ang": 2.053, "bond_order": 0.61, "charge": -0.99, "hydrogen_bonds_accepted": 0, "angle_from_the_leaving_atom": 128}, {"atoms": "In6–O10", "group": "OH₂", "length_ang": 2.306, "bond_order": 0.27, "charge": -0.76, "hydrogen_bonds_accepted": 0, "angle_from_the_leaving_atom": 87}, {"atoms": "In6–O11", "group": "OH₂", "length_ang": 2.305, "bond_order": 0.27, "charge": -0.75, "hydrogen_bonds_accepted": 0, "angle_from_the_leaving_atom": 87}]}, {"point": "saddle 1", "what": "Between the two ends of its descents, In6–N5 breaks and H24 moves from O10 to N5.", "unstable_mode_per_cm": "152i", "that_mode_mostly_changes": ["N5–H24", "N5–In6"], "free_energy_at_25_C_kJ_per_mol": {"ωB97M-V": -7.7, "PBE0-D3(BJ)": 11.2, "r²SCAN-D4": -15.6, "LC-ωPBE-D3(BJ)": 6.4, "ωB97M-V in C-PCM": -29.8}, "energy_without_thermal_terms_by_ωB97M-V_kJ_per_mol": -72.0, "centre": "In6", "centre's_charge": 1.59, "centre's_neighbours": [{"atoms": "In6–N5", "group": "NH₂(In), which leaves", "length_ang": 2.908, "bond_order": 0.11, "charge": -1.02, "hydrogen_bonds_accepted": 1}, {"atoms": "In6–O7", "group": "OH", "length_ang": 2.096, "bond_order": 0.49, "charge": -0.92, "hydrogen_bonds_accepted": 1, "angle_from_the_leaving_atom": 95}, {"atoms": "In6–O8", "group": "OH", "length_ang": 2.067, "bond_order": 0.58, "charge": -1.0, "hydrogen_bonds_accepted": 0, "angle_from_the_leaving_atom": 87}, {"atoms": "In6–O9", "group": "OH₂", "length_ang": 2.302, "bond_order": 0.26, "charge": -0.71, "hydrogen_bonds_accepted": 0, "angle_from_the_leaving_atom": 168}, {"atoms": "In6–O10", "group": "OH₂", "length_ang": 2.323, "bond_order": 0.24, "charge": -0.75, "hydrogen_bonds_accepted": 0, "angle_from_the_leaving_atom": 61}, {"atoms": "In6–O11", "group": "OH", "length_ang": 2.108, "bond_order": 0.48, "charge": -0.93, "hydrogen_bonds_accepted": 1, "angle_from_the_leaving_atom": 84}], "other_changing_bonds": [{"atoms": "N5–H24", "length_ang": 1.77, "bond_order": 0.12}]}, {"point": "the products' complex", "molecules": "InH₁₀O₆⁺ + InH₈NO₄", "free_energy_at_25_C_kJ_per_mol": {"ωB97M-V": -98.5, "PBE0-D3(BJ)": -82.4, "r²SCAN-D4": -107.8, "LC-ωPBE-D3(BJ)": -91.6, "ωB97M-V in C-PCM": -123.0}, "energy_without_thermal_terms_by_ωB97M-V_kJ_per_mol": -159.6, "centre": "In6", "centre's_charge": 1.6, "centre's_neighbours": [{"atoms": "In6–N5", "group": "NH₃(In), which leaves", "length_ang": 6.011, "bond_order": 0, "charge": -0.81, "hydrogen_bonds_accepted": 0}, {"atoms": "In6–O3", "group": "OH₂", "length_ang": 2.349, "bond_order": 0.24, "charge": -0.72, "hydrogen_bonds_accepted": 0}, {"atoms": "In6–O7", "group": "OH₂", "length_ang": 2.34, "bond_order": 0.24, "charge": -0.72, "hydrogen_bonds_accepted": 0}, {"atoms": "In6–O8", "group": "OH₂", "length_ang": 2.226, "bond_order": 0.31, "charge": -0.76, "hydrogen_bonds_accepted": 0}, {"atoms": "In6–O9", "group": "OH", "length_ang": 2.067, "bond_order": 0.57, "charge": -1.0, "hydrogen_bonds_accepted": 0}, {"atoms": "In6–O10", "group": "OH", "length_ang": 2.085, "bond_order": 0.5, "charge": -0.92, "hydrogen_bonds_accepted": 1}, {"atoms": "In6–O11", "group": "OH₂", "length_ang": 2.226, "bond_order": 0.31, "charge": -0.76, "hydrogen_bonds_accepted": 0}], "imaginary_modes_counted_as_real_per_cm": ["19i"]}], "barrier": {"at_25_C_kJ_per_mol": {"ωB97M-V": 78.3, "PBE0-D3(BJ)": 82.3, "r²SCAN-D4": 75.3, "LC-ωPBE-D3(BJ)": 83.7, "ωB97M-V in C-PCM": 79.3}, "range_over_the_methods_kJ_per_mol": 8.4, "that_range_as_percent_of_ωB97M-V's_barrier": 11, "by_ωB97M-V_it_runs": "from the reactants' complex to saddle 1", "its_parts_by_ωB97M-V_kJ_per_mol": {"energy_in_a_vacuum": 92.8, "the_continuum": -7.3, "zero_point_energy": -5.5, "thermal_enthalpy": 1.0, "minus_T_times_entropy": -2.8}, "the_same_rise_by_the_structures'_B3LYP-D4_kJ_per_mol": 86.7}, "rates": [{"celsius": 25, "barrier_by_ωB97M-V_kJ_per_mol": 78.3, "log10_of_the_rate_per_second_with_1_mol_per_L_of_etchant": {"ωB97M-V": -0.9, "PBE0-D3(BJ)": -1.6, "r²SCAN-D4": -0.4, "LC-ωPBE-D3(BJ)": -1.9, "ωB97M-V in C-PCM": -1.1}}, {"celsius": 80, "barrier_by_ωB97M-V_kJ_per_mol": 77.8, "log10_of_the_rate_per_second_with_1_mol_per_L_of_etchant": {"ωB97M-V": 1.4, "PBE0-D3(BJ)": 0.8, "r²SCAN-D4": 1.8, "LC-ωPBE-D3(BJ)": 0.6, "ωB97M-V in C-PCM": 1.2}}, {"celsius": 160, "barrier_by_ωB97M-V_kJ_per_mol": 77.1, "log10_of_the_rate_per_second_with_1_mol_per_L_of_etchant": {"ωB97M-V": 3.7, "PBE0-D3(BJ)": 3.2, "r²SCAN-D4": 4.0, "LC-ωPBE-D3(BJ)": 3.0, "ωB97M-V in C-PCM": 3.5}}], "net_reaction": {"about": "That bond's reaction with the neutral reagent, between separate molecules in the continuum with no explicit water, each at 1 mol/L but for water, which is pure. The form of [OH][In]([OH])(<-[OH2])[NH][In]([OH])([OH])<-[OH2] that is used has NH₂(In)(In) and OH(In) in place of the named form's NH(In)(In) and OH₂(In), since none was found that is clearly lower by ωB97M-V. The form of [NH2][In]([OH])([OH])<-[OH2] that is used has NH₃(In) and OH(In) in place of the named form's NH₂(In) and OH₂(In), since none was found that is clearly lower by ωB97M-V. Against eight measured equilibria, ωB97M-V's net reactions are 28 kJ/mol (109%) too favourable for the four in which HF replaces a borate's OH, and 6 (47%) off on average for the rest.", "smiles": "O + [OH][In]([OH])(<-[OH2])[NH][In]([OH])([OH])<-[OH2] >> [NH2][In]([OH])([OH])<-[OH2] + [OH][In]([OH])([OH])<-[OH2]", "free_energy_at_25_C_kJ_per_mol": {"ωB97M-V": -6.6, "PBE0-D3(BJ)": -0.3, "r²SCAN-D4": -3.0, "LC-ωPBE-D3(BJ)": -5.6, "CCSD(T)": -7.6, "ωB97M-V in C-PCM": -0.1}, "energy_without_thermal_terms_by_ωB97M-V_kJ_per_mol": 31.3}, "starts_in_the_search": 10968, "series": ["M(OH)₂(H₂O)–NHM(OH)₂(H₂O), in which what changes is the element M", "In(OH)₂(H₂O)–NHIn(OH)₂(H₂O) with each etchant"], "structures_ang": {"the separate cluster": ["O -2.229 1.832 -2.469", "In -0.984 1.252 -0.965", "O -0.206 2.539 0.424", "O -2.220 -0.074 0.320", "N 0.563 -0.207 -1.372", "In 1.303 -1.024 0.517", "O -0.541 -1.756 1.215", "O 1.794 0.762 1.458", "O 2.682 -2.544 0.463", "H -2.648 2.674 -2.230", "H 0.494 2.023 0.883", "H -1.608 -0.803 0.740", "H -2.925 -0.537 -0.162", "H 0.206 -0.956 -1.974", "H -0.545 -1.877 2.176", "H 1.962 0.624 2.402", "H 3.574 -2.164 0.467", "H 1.327 0.236 -1.892"], "the reactants' complex": ["O 1.341 1.569 -0.222", "In 0.473 -0.232 -1.298", "O -1.091 0.976 -2.048", "O 1.841 0.527 -3.041", "N -0.874 -1.040 0.263", "In -1.509 0.458 1.672", "O -0.268 2.150 1.681", "O -3.169 0.428 2.880", "O 2.082 -1.434 -0.688", "O -2.664 1.448 -0.061", "O -0.044 -0.504 3.169", "O -0.113 -1.855 -2.872", "O 2.213 -1.150 1.940", "H 2.204 1.363 0.172", "H -0.753 1.767 -2.492", "H 1.843 -0.081 -3.800", "H 0.193 0.088 3.900", "H 0.733 1.860 0.557", "H -0.775 2.940 1.438", "H -2.962 -0.045 3.700", "H 1.554 1.383 -3.403", "H 2.906 -1.155 -1.114", "H -0.419 -1.818 0.747", "H -2.089 1.314 -0.903", "H -3.521 1.034 -0.246", "H 0.823 -0.749 2.718", "H -1.701 -1.435 -0.193", "H -1.045 -1.799 -3.142", "H 0.009 -2.763 -2.549", "H 2.598 -1.965 2.295", "H 2.185 -1.277 0.940"], "saddle 1": ["O -1.476 1.609 -0.821", "In -0.362 1.430 1.149", "O -1.882 2.346 2.204", "O -1.303 -0.550 1.721", "N 1.307 0.533 0.222", "In 0.397 -1.637 -1.488", "O -1.231 -2.144 -0.269", "O 2.198 -1.474 -2.490", "O 0.004 -3.602 -2.619", "O 1.611 -2.163 0.422", "O -0.649 -0.116 -2.506", "O 0.825 1.346 3.209", "O 0.565 3.604 0.834", "H -2.437 1.512 -0.734", "H -1.882 3.299 2.032", "H -1.319 -1.206 0.926", "H -0.082 0.306 -3.169", "H -2.220 -0.458 2.025", "H -2.050 -2.046 -0.779", "H 2.880 -1.978 -2.022", "H -0.934 -3.845 -2.700", "H 0.365 -3.626 -3.521", "H 2.146 0.759 0.766", "H 1.608 -1.172 0.590", "H 1.052 -2.556 1.113", "H -1.167 0.921 -1.527", "H 1.468 0.981 -0.685", "H 1.328 0.527 3.351", "H 0.234 1.420 3.977", "H 1.105 3.676 0.029", "H -0.100 4.309 0.761"], "the products' complex": ["O 1.189 0.122 -2.069", "In 0.629 2.066 -1.487", "O -2.537 -2.097 2.184", "O 0.171 3.564 -2.839", "N 2.838 2.673 -1.499", "In -0.489 -1.568 1.162", "O -0.459 -3.747 0.310", "O -0.574 0.502 1.975", "O 0.471 -2.257 2.858", "O -1.608 -1.046 -0.517", "O 1.426 -1.146 0.109", "O -1.534 1.322 -1.464", "O 0.403 2.369 0.579", "H 0.471 -0.299 -2.565", "H -3.242 -1.452 2.006", "H -0.771 3.527 -3.062", "H 1.960 -1.942 -0.040", "H -0.531 -4.439 0.989", "H -1.182 -3.922 -0.316", "H -0.168 0.562 2.854", "H 0.214 -3.175 3.033", "H 1.335 -0.664 -0.809", "H 3.235 2.596 -2.439", "H 2.976 3.640 -1.192", "H -2.520 -1.361 -0.432", "H -2.468 -2.141 3.153", "H 3.401 2.078 -0.884", "H -2.112 1.893 -0.935", "H -1.596 0.381 -1.051", "H 1.218 2.699 0.986", "H -0.147 1.261 1.401"]}, "run_times": ["search by a learned potential (OrbMol-v2) plus a model of solvation (31 atoms): 1,091 s on 32 vCPUs (AMD EPYC).", "convergence of saddles, with the descents to their ends, by B3LYP-D4 in C-PCM water, in PySCF, 2 runs (31 atoms): 1,047 to 1,069 s each on 16 vCPUs (AMD EPYC).", "relaxation of the lowest candidates by B3LYP-D4 in C-PCM water, in PySCF, 4 runs (31 atoms): 464 to 656 s each on 16 vCPUs (AMD EPYC, Intel Xeon).", "search by a learned potential (OrbMol-v2) plus a model of solvation, 10 runs (11 to 31 atoms): 42 to 835 s each on 16 vCPUs (AMD EPYC, Intel Xeon).", "vibrations by B3LYP-D4 in C-PCM water, in PySCF, 5 runs (31 atoms): 935 to 1,367 s each on 32 vCPUs (AMD EPYC, Intel Xeon).", "def2-TZVPD single points in PySCF, in four functionals in SMD water, and in ωB97M-V also in C-PCM and a vacuum, 6 runs (31 atoms): 848 to 1,060 s each on 8 vCPUs (AMD EPYC, Intel Xeon).", "relaxation of the lowest candidates by B3LYP-D4 in C-PCM water, in PySCF (18 atoms): 247 s on 8 vCPUs (AMD EPYC).", "vibrations by B3LYP-D4 in C-PCM water, in PySCF (18 atoms): 403 s on 16 vCPUs (AMD EPYC).", "relaxation of the lowest candidates by B3LYP-D4 in C-PCM water, in PySCF, 4 runs (3 to 13 atoms): 17 to 154 s each on 4 vCPUs (AMD EPYC, Intel Xeon).", "vibrations by B3LYP-D4 in C-PCM water, in PySCF, 4 runs (3 to 13 atoms): 7 to 196 s each on 4 vCPUs (AMD EPYC, Intel Xeon).", "search by a learned potential (OrbMol-v2) plus a model of solvation, 2 runs (3 to 10 atoms): 10 to 211 s each on 4 vCPUs (AMD EPYC).", "def2-TZVPD single points in PySCF, in four functionals in SMD water, and in ωB97M-V also in C-PCM and a vacuum, 5 runs (3 to 18 atoms): 18 to 525 s each on 4 vCPUs (AMD EPYC, Intel Xeon)."]}